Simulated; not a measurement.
{"formula": "ZnVSi2O6", "space_group": "C2/c", "property": "Bader charges", "method": {"name": "r²SCAN+U (U = 1 eV on V), with Bader's analysis of the density", "program": "our DFT code", "known_error": "In our tests on over 100 crystals, our DFT code's and VASP's mean charges of an element differed by 0.01 e in the median, and by about 0.3 e at most, in perchlorates, where our DFT code's match a calculation with all the electrons."}, "notes": ["Sites are numbered by element in the order of the structure's list, and are given only where an element's atoms differ by 0.05 e or more.", "A Bader charge is not an oxidation state: in a salt it's usually smaller, and in an alloy it also counts how the atoms share the space.", "Our own script averages the atoms' charges, and gives any maximum of the density on a bond between two like atoms of a non-metal or metalloid to those atoms.", "The remaining notes are on the crystal's structure and ground state.", "In our tests on oxides, the gap in r²SCAN with a U missed measured ones by 0.5 eV on average, and was about as often too wide as too narrow.", "r²SCAN+U can choose the wrong magnetic order, or give one to a crystal that really has none."], "values": {"mean_charges_e": {"Zn": 1.36, "V": 1.56, "Si": 3.33, "O": -1.6}, "charges_of_unlike_sites_e": {"O1": -1.53, "O2": -1.57, "O3": -1.69}, "mean_basin_volumes_Å3": {"Zn": 10.6, "V": 10.1, "Si": 2.8, "O": 14.3}}, "structure": {"cell": {"a": 9.743, "b": 9.196, "c": 5.314, "beta": 109.99}, "sites": [["Zn", "4e", 0, 0.241, 0.25], ["V", "4e", 0, 0.9059, 0.25], ["Si", "8f", 0.1948, 0.415, 0.7238], ["O", "8f", 0.1175, 0.2606, 0.6221], ["O", "8f", 0.1271, 0.0864, 0.163], ["O", "8f", 0.1426, 0.4748, 0.9662]], "relaxed_in": "r²SCAN+U (U = 1 eV on V)", "starting_structure": "a calculated one from the Alexandria database"}, "ground_state": {"method": "r²SCAN+U", "program": "our DFT code", "energy_above_hull_meV_per_atom": 39, "magnetic_order": "antiferromagnetic"}, "run_times": {"this_property": ["Our DFT code, r²SCAN+U single point with Bader charges (20 atoms, 168 k-points, spin-polarised): 43 s on 16 vCPUs (AMD EPYC)."]}}